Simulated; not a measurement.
{"formula": "Cu3NbTe3Se", "space_group": "R3m", "property": "Seebeck coefficient against doping and temperature", "of": {"carriers": "holes"}, "method": {"name": "Boltzmann equation at a constant relaxation time, on HSE06's bands with spin–orbit coupling, as our own script fitted them to its levels and r²SCAN's", "program": "The DFT code and BoltzTraP2 26.3.1", "known_error": "In our tests on 16 doped crystals with gaps under 1 eV in r²SCAN, it missed 66 measured coefficients by 20 μV/K in the median, and nine in ten by under 70."}, "notes": ["BoltzTraP2 interpolated the bands from 168 k-points that symmetry leaves distinct, and misses further points near the edges by about 2 meV.", "Each mass is that of one parabolic band with as many holes and the same conductivity or Seebeck coefficient.", "The values without an axis are for grains of all orientations side by side.", "While one sign of carrier conducts, the coefficient depends on how the relaxation time changes with energy, and not on its length. The second set of values has scattering in proportion to the density of states, which in doped crystals missed measurements by more, nearly always falling short, and sometimes had the wrong sign.", "Doping only moves the Fermi level in the static crystal's bands, which is crude at 10²¹ per cm³. Phonon drag and polarons are left out, and whether the crystal can be so doped or so heated isn't calculated.", "The remaining notes are on the crystal's structure and ground state.", "r²SCAN+rVV10 puts Cu's and Ag's filled d levels too high, so such a compound's gap is typically 0.6 to 1.1 eV too narrow, and can close."], "structure": {"cell": {"a": 8.211, "c": 10.215}, "sites": [["Cu", "9b", 0.1641, 0.8359, 0], ["Nb", "3a", 0, 0, 0.1675], ["Te", "9b", 0.1757, 0.8243, 0.2538], ["Se", "3a", 0, 0, 0.9278]], "relaxed_in": "r²SCAN+rVV10", "starting_structure": "a calculated one from the Open Quantum Materials Database"}, "values": {"net_doping_per_cm3": [1e+18, 1e+19, 1e+20, 1e+21], "seebeck_coefficient_microvolt_per_K": {"300 K": [380, 191, 60, 38], "600 K": [477, 283, 126, 72], "900 K": [554, 359, 190, 100]}, "seebeck_coefficient_with_scattering_by_density_of_states_microvolt_per_K": {"300 K": [332, 145, 20, -10], "600 K": [413, 218, 52, -12], "900 K": [467, 270, 91, -10]}, "seebeck_coefficient_by_axis_microvolt_per_K": {"a": {"300 K": [382, 191, 58, 34], "600 K": [475, 280, 120, 63], "900 K": [546, 350, 179, 89]}, "c": {"300 K": [377, 189, 65, 46], "600 K": [483, 291, 143, 87], "900 K": [576, 382, 218, 118]}}, "conductivity_over_relaxation_time_1e18_per_ohm_m_s": {"300 K": [0.064, 0.64, 5.3, 33], "600 K": [0.058, 0.57, 4.9, 31], "900 K": [0.05, 0.49, 4.3, 28]}, "conductivity_over_relaxation_time_by_axis_1e18_per_ohm_m_s": {"a": {"300 K": [0.072, 0.72, 6.0, 31], "600 K": [0.065, 0.64, 5.5, 29], "900 K": [0.054, 0.54, 4.7, 26]}, "c": {"300 K": [0.048, 0.47, 4.0, 36], "600 K": [0.044, 0.43, 3.9, 35], "900 K": [0.04, 0.39, 3.7, 31]}}, "undoped_seebeck_coefficient_microvolt_per_K": {"900 K": 332}, "undoped_seebeck_coefficient_with_scattering_by_density_of_states_microvolt_per_K": {"900 K": 746}, "undoped_seebeck_coefficient_by_axis_microvolt_per_K": {"a": {"900 K": 361}, "c": {"900 K": 261}}, "undoped_conductivity_over_relaxation_time_1e18_per_ohm_m_s": {"900 K": 0.0013}, "undoped_conductivity_over_relaxation_time_by_axis_1e18_per_ohm_m_s": {"a": {"900 K": 0.0014}, "c": {"900 K": 0.0011}}, "undoped_carriers_of_each_sign_per_cm3": {"900 K": 1.9e+16}, "fermi_level_below_the_valence_band_top_eV": {"300 K": [-0.05, 0.02, 0.17, 0.46], "600 K": [-0.16, -0.03, 0.14, 0.44], "900 K": [-0.3, -0.12, 0.1, 0.4]}, "conductivity_mass_in_electron_masses": {"300 K": [0.44, 0.44, 0.53, 0.86], "600 K": [0.49, 0.49, 0.57, 0.91], "900 K": [0.57, 0.58, 0.65, 1.0]}, "seebeck_mass_in_electron_masses": {"300 K": [0.41, 0.41, 0.44, 1.3], "600 K": [0.44, 0.44, 0.52, 1.2], "900 K": [0.53, 0.54, 0.63, 1.2]}, "highest_power_factor_over_relaxation_time_1e10_W_per_m_K2_s": {"300 K": 4.8, "600 K": 16, "900 K": 28}, "doping_at_that_power_factor_per_cm3": {"300 K": 1e+21, "600 K": 1e+21, "900 K": 1e+21}, "seebeck_coefficient_at_that_power_factor_microvolt_per_K": {"300 K": 38, "600 K": 72, "900 K": 100}, "with_a_coefficient_of_at_least_100_microvolt_per_K": {"highest_power_factor_over_relaxation_time_1e10_W_per_m_K2_s": {"300 K": 2.5, "600 K": 9.3}, "doping_at_that_power_factor_per_cm3": {"300 K": 2e+19, "600 K": 2e+20}, "seebeck_coefficient_at_that_power_factor_microvolt_per_K": {"300 K": 136, "600 K": 100}}, "gap_of_these_bands_eV": 1.4}, "ground_state": {"method": "r²SCAN+rVV10", "program": "dft", "energy_above_hull_meV_per_atom": 2, "magnetic_order": "none"}, "notes_on_the_results": {"notes": ["The bands are r²SCAN's, corrected by a fit to HSE06's own levels at 48 k-points. Near the edges the fit misses a point that is left out of it by about 6 meV, on average.", "The bands have a gap of 1.40 eV, against a gap of 0.99 eV in r²SCAN with spin–orbit coupling.", "Within 0.3 eV of their top, the valence bands have maxima at the zone-boundary point k = (0, 0, 1.5) (one valley) and at the zone-boundary point k = (0, 0, 1.5) (one valley, 0.26 eV lower). Here k is in the reciprocal axes of the conventional cell. Valleys with a barrier of under 15 meV between them count as one.", "The undoped values hang on the gap, and the coefficient above all on the assumption that electrons and holes have the same relaxation time. At 900 K they hold only for a perfect crystal, since a real one's defects can outnumber so few carriers. At 300 and 600 K the gap is too wide for the sums to give them.", "The highest power factor is sought among the dopings of 10¹⁷ to 10²¹ per cm³ that give the coefficient the carriers' own sign, and leave the Fermi level within 0.5 eV of the gap. At 300, 600 and 900 K it is still rising at one of those limits. At 300 and 600 K its coefficient is under 100 μV/K in size, so the carriers' own conduction of heat would leave a poor thermoelectric."]}, "run_times": {"this_property": ["r²SCAN single point, 2 runs (8 atoms): 9 s (54 k-points) and 14 s (200 k-points) on 4 vCPUs (AMD EPYC).", "r²SCAN single point with band energies, 2 runs (8 atoms, 54 k-points): 10 s (bands at 21 k-points) and 15 s (bands at 36 k-points) on 4 vCPUs (AMD EPYC).", "r²SCAN+SOC single point with band energies, 4 runs (8 atoms, 54 k-points): from 10 s (bands at 31 k-points) to 30 s (bands at 71 k-points) on 16 vCPUs, summing to 84 s.", "r²SCAN+SOC single point with band energies, 3 runs (8 atoms, 54 k-points): from 33 s (bands at 6 k-points) to 53 s (bands at 9 k-points) on 4 vCPUs (Intel Xeon), summing to 2.1 min.", "Gaussian-process model of a hybrid's correction to the bands, 4 runs: 1 to 2 s each on 4 vCPUs (AMD EPYC), summing to 7 s.", "HSE06+SOC single point with band energies, 3 runs (8 atoms, 3×3×3 k-mesh, light settings): from 2.7 min to 6.6 min (both of those: bands at 12 k-points) on 16 vCPUs (AMD EPYC), summing to 14 min.", "BoltzTraP2, band interpolation and Boltzmann transport (8 atoms, 16 bands, 168 irreducible k-points): 7 s on 4 vCPUs (AMD EPYC).", "BoltzTraP2, band interpolation and search for valleys (8 atoms, 16 bands, 168 irreducible k-points): 2 s on 4 vCPUs (AMD EPYC).", "Together these used 4.3 vCPU-hours."]}}